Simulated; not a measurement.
{"material": "amorphous Ge₃₃As₈Te₅₉", "family": "infrared chalcogenide glasses", "design": {"base": "Te", "second": "As", "second_percent": 8, "third": "Ge", "third_percent": 33, "fourth": null, "fourth_percent": 0}, "nominal_atomic_percent": {"As": 8.0, "Ge": 33.0, "Te": 59.0}, "method": "One cell of this glass, which learned potentials quenched from the melt and DFT then relaxed. One cell's values scatter about the glass's. The melts were cooled under a load, which was chosen to bring six trial glasses near their measured densities. So fast a quench leaves more disorder than a real glass has, and the composition may really crystallise or unmix. VASP then calculated the cells in r²SCAN+rVV10 at one k-point, without spin. A cell counts as relaxed if no force is over 0.15 eV/Å. A learned potential proposes how the ions follow a strain or a field, and directions in which it slides are pinned. That can leave one cell's modulus a fifth too high. The moduli are Voigt's averages, an upper bound. Neighbours are counted within 0.4 Å of the sum of their covalent radii but not across four-membered rings, and their means are over the atoms. The mean bond length averages each kind of bond's median. The formation energy is from the elements' crystals and molecules, whose runs had their own cutoff and k-meshes, with no correction. The electrons' responses are plain r²SCAN's. The spectrum is of independent electrons on a finer mesh, with the empty bands raised by HSE06's shift. Tauc's line is fitted where α is 100,000 to 400,000 per cm. The index is at 1550 nm, from that spectrum alone. The index leaves out the defects' absorption, below the Tauc gap or under 0.25 eV in r²SCAN. A nearly gapless cell's index can be a fifth from the others'.", "check_against_measurements": {"summary": "Against measurements on chalcogenide films and glasses, this method's mean error, and its root-mean-square error in a change, were: density 3% low and 4% (32 cases, and 1 with no value); Young's modulus 14% low and 20% (32 cases); index 7% high and 11% (18 cases); dielectric constant κ 4% high and 24% (8 cases, and 2 with no value); Tauc gap 22% low and 29% (27 cases). Over amorphous materials of all sorts, they were 1% high and 2% for 50 bond lengths, and 1% high and 13% for 53 coordination numbers. Between like materials the Tauc gap did no better than predicting no change. There were too few cases to judge dielectric constant κ. No formation energy or thermal conductivity was compared.", "properties": {"density": {"bar": "met", "least_change_taken_as_resolved": "10%"}, "Young's modulus": {"bar": "missed, with an error in a change of 20%, against a bar of 13% and 44% for predicting no change", "least_change_taken_as_resolved": "22%"}, "refractive index": {"bar": "missed, with an error in a change of 11%, against a bar of 3.5% and 22% for predicting no change", "least_change_taken_as_resolved": "13%"}, "mean bond length": {"bar": "missed, with an error in a change of 2.7% among films, against a bar of 2% and 22% for predicting no change", "least_change_taken_as_resolved": "4%"}, "mean coordination number": {"bar": "missed, with an error in a change of 13% (15% among films), against a bar of 10% and 69% for predicting no change", "least_change_taken_as_resolved": "17%"}}, "failed": {"Tauc gap, between like materials": "an error in a change of 29%, against a bar of 9% and 24% for predicting no change"}}, "atoms_in_the_cell": {"As": 8, "Ge": 33, "Te": 59}, "density_g_per_cm3": 5.219, "youngs_modulus_gpa": 20.009, "mean_coordination": 2.7, "mean_bond_length_angstrom": 2.623, "formation_energy_ev_per_atom": 0.052, "static_dielectric_constant": 18.413, "refractive_index": 3.964, "tauc_gap_ev": 0.635, "bulk_modulus_gpa": 15.74, "shear_modulus_gpa": 7.767, "electronic_dielectric_constant": 12.586, "hse06_gap_between_levels_at_gamma_ev": 0.986, "failures": [], "structure_from_the_learned_potential": {"cubic_cell_side_angstrom": 14.777, "positions_angstrom": {"As": [[4.945, 9.284, 6.992], [4.293, 5.454, 14.66], [12.622, 1.531, 13.419], [14.218, 0.37, 10.158], [14.339, 12.406, 5.063], [2.431, 5.719, 13.095], [14.073, 12.804, 10.807], [4.314, 8.772, 0.039]], "Ge": [[2.263, 10.56, 3.391], [2.038, 6.962, 5.193], [5.224, 12.39, 10.914], [3.335, 3.607, 3.3], [5.555, 11.488, 1.936], [4.741, 1.404, 6.341], [4.088, 2.842, 14.251], [13.311, 8.632, 8.669], [8.606, 2.678, 7.164], [0.546, 0.21, 7.928], [9.424, 5.501, 8.914], [6.842, 7.763, 9.962], [13.704, 6.572, 12.253], [11.019, 12.907, 13.548], [7.612, 8.867, 4.352], [6.941, 10.622, 7.498], [12.119, 9.888, 0.66], [8.767, 12.876, 10.492], [7.053, 13.448, 13.547], [0.117, 2.532, 13.147], [9.145, 3.518, 3.512], [0.254, 8.19, 13.654], [5.668, 5.4, 12.676], [12.067, 2.451, 0.853], [0.81, 4.404, 6.96], [1.113, 11.725, 9.555], [8.551, 4.031, 14.396], [12.042, 12.217, 9.585], [2.754, 8.575, 1.916], [12.023, 5.925, 13.888], [4.507, 0.187, 2.504], [1.056, 0.646, 1.642], [9.935, 6.063, 2.137]], "Te": [[6.515, 7.287, 6.203], [1.102, 9.416, 5.459], [3.802, 5.014, 10.936], [6.644, 5.367, 8.974], [6.842, 11.052, 12.515], [7.447, 5.919, 1.045], [10.709, 11.121, 11.595], [13.032, 7.063, 6.606], [2.301, 1.164, 3.988], [11.6, 3.305, 4.616], [14.516, 4.297, 11.226], [1.502, 0.8, 11.759], [11.956, 7.637, 10.67], [6.93, 3.099, 12.619], [7.058, 13.602, 1.413], [13.274, 13.979, 14.411], [4.576, 8.967, 9.564], [0.565, 7.25, 1.326], [10.066, 11.538, 0.76], [2.504, 6.255, 7.663], [1.422, 3.241, 0.561], [11.981, 11.759, 4.088], [9.11, 5.048, 6.18], [2.036, 2.358, 7.945], [4.069, 7.077, 3.569], [10.527, 7.906, 14.684], [0.641, 4.871, 4.366], [10.514, 14.079, 8.75], [6.153, 12.901, 8.499], [6.432, 1.936, 8.361], [0.764, 12.596, 2.658], [9.986, 7.907, 4.045], [5.522, 2.547, 1.752], [10.117, 2.869, 9.251], [10.394, 4.427, 12.591], [13.246, 9.527, 2.987], [8.183, 11.242, 5.301], [13.196, 4.72, 7.97], [2.722, 11.912, 11.606], [3.648, 11.483, 0.145], [2.2, 13.009, 7.564], [9.039, 1.094, 5.004], [13.941, 10.525, 13.63], [2.686, 8.391, 12.686], [8.69, 9.327, 8.971], [13.488, 14.722, 6.073], [4.515, 11.534, 4.32], [12.137, 10.638, 7.556], [12.881, 4.868, 1.305], [7.23, 7.477, 12.51], [3.121, 14.557, 0.127], [9.45, 2.052, 1.167], [9.256, 14.689, 12.73], [4.97, 3.843, 5.393], [6.498, 14.668, 4.926], [0.987, 9.12, 9.377], [6.888, 9.23, 1.778], [5.481, 0.015, 11.962], [12.945, 1.349, 3.024]]}}, "structure_relaxed_by_dft": {"cubic_cell_side_angstrom": 14.961, "positions_angstrom": {"As": [[5.069, 9.369, 6.855], [4.509, 5.507, 14.76], [13.001, 1.621, 13.894], [14.214, 0.507, 10.235], [14.574, 12.33, 5.24], [2.581, 5.83, 13.252], [14.153, 13.198, 11.119], [4.375, 8.919, 0.03]], "Ge": [[2.348, 10.547, 3.423], [2.081, 7.002, 5.213], [5.359, 12.195, 11.007], [3.278, 3.674, 3.237], [5.711, 11.606, 1.926], [4.648, 1.254, 6.588], [4.348, 2.965, 14.268], [13.468, 8.781, 8.885], [8.563, 2.501, 7.401], [0.348, 0.196, 8.009], [9.463, 5.524, 8.869], [6.839, 7.943, 9.946], [13.751, 6.862, 12.584], [11.547, 13.202, 13.44], [7.726, 8.791, 4.236], [7.086, 10.742, 7.336], [12.358, 10.188, 0.517], [8.846, 13.068, 10.722], [7.194, 13.606, 13.724], [0.104, 2.812, 13.173], [9.019, 3.179, 3.643], [0.305, 8.501, 13.751], [5.829, 5.471, 12.719], [12.22, 2.66, 1.053], [0.608, 4.456, 6.945], [1.064, 11.984, 10.028], [8.794, 3.964, 14.398], [12.189, 12.408, 9.874], [2.77, 8.565, 1.912], [11.924, 6.322, 14.183], [4.629, 0.274, 2.615], [1.388, 0.983, 1.301], [9.738, 5.493, 2.638]], "Te": [[6.647, 7.299, 6.21], [1.199, 9.457, 5.52], [3.892, 5.127, 11.037], [6.648, 5.534, 8.975], [7.044, 11.132, 12.989], [7.948, 6.022, 0.743], [10.701, 11.25, 11.709], [13.126, 7.271, 6.769], [2.019, 1.292, 3.824], [11.492, 3.164, 4.785], [14.621, 4.708, 11.41], [1.4, 1.136, 11.63], [12.053, 7.803, 10.85], [7.012, 3.084, 12.725], [7.042, 13.837, 1.433], [14.238, 14.698, 0.248], [4.534, 9.014, 9.402], [0.575, 7.332, 1.134], [10.588, 12.076, 0.721], [2.404, 6.219, 7.674], [1.49, 3.467, 0.352], [12.252, 11.602, 4.215], [9.005, 4.824, 6.231], [1.887, 2.281, 7.583], [4.126, 7.109, 3.591], [10.569, 8.505, 14.584], [0.561, 5.022, 4.358], [10.615, 14.189, 8.937], [6.443, 13.124, 8.212], [6.315, 1.968, 8.579], [0.906, 12.653, 2.934], [10.108, 7.76, 3.882], [5.53, 2.7, 1.729], [10.11, 2.927, 9.44], [10.757, 4.496, 12.757], [13.42, 9.531, 2.838], [8.597, 11.038, 5.248], [13.156, 4.821, 7.928], [2.747, 11.99, 12.018], [3.725, 11.498, 0.211], [2.177, 13.314, 8.054], [9.149, 0.639, 5.551], [14.334, 10.907, 13.832], [2.79, 8.537, 12.836], [8.671, 9.583, 9.081], [13.539, 14.61, 6.14], [4.659, 11.526, 4.297], [12.4, 10.868, 7.812], [12.393, 5.274, 1.625], [7.366, 7.571, 12.454], [3.369, 14.69, 0.281], [9.624, 2.069, 1.137], [9.401, 14.822, 12.911], [4.912, 3.599, 5.382], [6.626, 14.43, 5.611], [0.89, 9.362, 9.723], [7.122, 9.426, 1.658], [5.508, 14.703, 12.109], [12.96, 1.361, 3.151]]}}, "run_times": ["melt and quench on a learned NEP in LAMMPS, and an anneal on PET-MAD-S 1.6, 6 runs (100 atoms): 670 to 1,300 s each on 4 vCPUs (AMD EPYC, Intel Xeon).", "r²SCAN+rVV10 relaxation in VASP, 6 runs (100 atoms): 627 to 1,464 s each on 16 vCPUs (AMD EPYC, Intel Xeon).", "r²SCAN response to a field in VASP, with no result: 92 s on 16 vCPUs (Intel Xeon).", "r²SCAN+rVV10 elastic constants in VASP, 6 runs (100 atoms): 783 to 1,809 s each on 16 vCPUs (AMD EPYC, Intel Xeon).", "HSE06 levels in VASP, 4 runs (100 atoms): 204 to 262 s each on 16 vCPUs (AMD EPYC, Intel Xeon).", "r²SCAN optical spectrum in VASP, 4 runs (100 atoms): 505 to 1,579 s each on 16 vCPUs (AMD EPYC, Intel Xeon).", "r²SCAN response to a field in VASP, 3 runs (100 atoms): 3,239 to 7,159 s each on 16 vCPUs (AMD EPYC).", "r²SCAN+rVV10 force constants in VASP, 3 runs (100 atoms): 536 to 663 s each on 16 vCPUs (AMD EPYC, Intel Xeon)."]}